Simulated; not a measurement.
{"formula": "Ni3GeSe5", "space_group": "P2/m", "property": "orbital make-up of the electronic states", "method": {"name": "r²SCAN, with Löwdin's projections of the states", "program": "our DFT code", "known_error": "In our tests on 61 crystals, our DFT code and VASP agreed within 0.05 eV on a centre and 1 point on a share nine times in ten, but another choice of orbitals often changes a share by 10 to 60% of itself, and typically moves a centre by 0.1 eV, or by 0.3 for an early metal's d and 0.7 for a metal's p."}, "notes": ["Our DFT code projects the states on free atoms' orbitals, made orthogonal by Löwdin's method, and our own script averages over energy, so counts and shares are approximate.", "A shell's centre is the mean energy of the middle 80% of its filled states, over all its element's atoms, and its marks are the means around their 10% and 90% points. Its count includes its share of the bonds, so a formally empty shell has one too.", "Energies are from the Fermi level, and states are counted down to −12 eV, or −17 for Ge 4s, Ge 4p and Se 4p. A shell may have gaps between its marks, so its centre is a mean and needn't be a level. Weight in a distant band can pull a mark far out, and the centre too.", "Densities of states are of both spins, and are converged to about 5%, except beside narrow peaks and in dips. Those at the Fermi level are averaged over about 0.1 eV, so beside a steep edge they take in its tail.", "The rest of the states lies in shells that aren't named, such as most elements' outer s, or in no orbital, as between the atoms. Most metals' empty p shells aren't projected on, so their neighbours' counts and shares take in part of that weight.", "These states are calculated without spin–orbit coupling, which would split Se 4p.", "The remaining notes are on the crystal's structure and ground state.", "Without a U, r²SCAN can turn an insulating sulfide or selenide with moments into a metal, as r²SCAN did GaV₄S₈ in our tests, though most such metals had no gap in HSE06 either.", "r²SCAN can give a metal moments that are too large, or that the real one lacks, and can choose the wrong order."], "caution": "The crystal's structure or ground state is in some doubt; see the notes after the results.", "structure": {"cell": {"a": 5.904, "b": 3.696, "c": 14.7, "beta": 90.26}, "sites": [["Ni", "1a", 0, 0, 0], ["Ni", "1h", 0.5, 0.5, 0.5], ["Ni", "2m", 0.0123, 0, 0.6659], ["Ni", "2n", 0.4905, 0.5, 0.1663], ["Ge", "2m", 0.3632, 0, 0.2635], ["Se", "2m", 0.3826, 0, 0.932], ["Se", "2m", 0.3871, 0, 0.6015], ["Se", "2n", 0.1218, 0.5, 0.1025], ["Se", "2n", 0.1201, 0.5, 0.4304], ["Se", "2n", 0.142, 0.5, 0.7649]], "relaxed_in": "r²SCAN", "starting_structure": "a calculated one from the Alexandria database"}, "values": {"filled_shells": {"Ni 3d": {"electrons_per_atom": 8.7, "centre_eV": -2.64, "lower_mark_eV": -4.5, "upper_mark_eV": -1.4}, "Ge 4s": {"electrons_per_atom": 1.7, "centre_eV": -8.29, "lower_mark_eV": -10.6, "upper_mark_eV": -3.3}, "Ge 4p": {"electrons_per_atom": 2.5, "centre_eV": -3.51, "lower_mark_eV": null, "upper_mark_eV": -1.2}, "Se 4p": {"electrons_per_atom": 4.4, "centre_eV": -4.3, "lower_mark_eV": -7.0, "upper_mark_eV": -1.4}}, "states_at_the_fermi_level_per_eV_per_atom": 0.27, "mean_states_per_eV_per_atom_in_ranges_from_the_fermi_level": {"−1.5 to 0 eV": 0.4, "−0.3 to 0 eV": 0.37, "0 to 0.3 eV": 0.33, "0 to 1.5 eV": 0.53}, "shares_at_the_fermi_level_percent": {"Ni 3d": 44, "Se 4p": 39, "Ge 4p": 7, "Ge 4s": 4, "the rest": 6}, "states_at_the_fermi_level_per_eV_per_atom_of_its_element": {"Ni 3d": 0.36, "Ge 4s": 0.099, "Ge 4p": 0.17, "Se 4p": 0.19}}, "ground_state": {"method": "r²SCAN", "program": "our DFT code", "energy_above_hull_meV_per_atom": 64, "magnetic_order": "antiferromagnetic"}, "notes_on_the_results": {"notes": ["Part of Ge 4p lies far down, among the s bands, which pull its lower mark down to −9.4 eV, so that isn't given as a value.", "Within 1.5 eV of the Fermi level the density of states, per eV and atom and averaged over about 0.1 eV, is highest (0.65) at +0.60 eV. Within 1.5 eV of the Fermi level it is lowest (0.26) at +0.05 eV.", "The remaining notes are on the crystal's structure and ground state.", "In its magnetic order, a distortion shifts atoms by up to 0.02 Å, which is averaged out in the structure that is given."]}, "run_times": {"this_property": ["Our DFT code, r²SCAN single point with density of states (36 atoms, 90 k-points, 495-point k-mesh for the density of states, spin-polarised): 14 min on 16 vCPUs (Intel Xeon)."]}}